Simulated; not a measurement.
{"material": "Al₀.₃₇₅Ga₀.₆₂₅N/Al₀.₁₈₇₅Ga₀.₈₁₂₅N on GaN(0001)", "family": "junctions of wurtzite nitrides and oxides", "design": {"substrate": "GaN", "face": "0001", "first": "Al0.375Ga0.625N", "second": "Al0.1875Ga0.8125N"}, "junction": "Al₀.₃₇₅Ga₀.₆₂₅N/Al₀.₁₈₇₅Ga₀.₈₁₂₅N on GaN(0001)", "substrate": "GaN", "face": "0001", "method": "VASP. Each layer is strained to the substrate's lattice and relaxed in r²SCAN+rVV10. Its band edges are HSE06's, plus the shift that spin–orbit coupling gives the valence edge in r²SCAN. A superlattice of the two, relaxed in r²SCAN, lines them up. An alloy's conduction edge is the centre of its lowest unfolded valley.", "check_against_measurements": {"summary": "Against ten measured wurtzite junctions, all with GaN or ZnO as one side, changes in the barrier for holes were worse than predicting none. That comes from ScAlN on GaN, which missed a second-hand value (Jin et al., 2020, as quoted by Lonergan et al., 2026) by 0.79 eV. Our DFT code gives the same barrier within 0.01, and the cause is unchecked. Scandium was left out of these rules after that was seen. The other nine missed by 0.07 on average, where their measured barriers average only 0.11 and none is over 0.25, so they miss the bar too. Of four barriers for electrons, two came out at about half the measured value, and one at over twice it. Larger barriers are unchecked, and the gaps weren't scored.", "properties": {"barrier for electrons": {"bar": "missed, with only four measured junctions against the six needed, which were 0.18 eV off on barriers that average 0.33", "least_change_taken_as_resolved": "0.35 eV"}, "barrier for holes": {"bar": "missed, with an error in a change of 0.25 eV, or 0.09 without one junction with scandium, where predicting no change has 0.17 and the bar is half of that", "least_change_taken_as_resolved": "0.35 eV"}}, "failed": {"barrier for holes, counting one junction with scandium, which was then left out of the family": "an error in a change of 0.25 eV, against a bar of 0.09 and 0.17 for predicting no change"}}, "limits": "The atoms are at rest and the interfaces abrupt. Each layer is taken as coherent and uniform, whether or not it could be grown so. This method's gaps are mostly too small, by up to about 0.3 eV in cubic III–V compounds, 0.5 in cubic II–VI ones and 0.9 in ZnO, so it can close a narrow gap that is really open. On this polar face the layers' polarisation gives them fields. The barriers are the steps at the interfaces, without those. An alloy's small cell can split its top valence bands without any strain, which lifts its valence edge. The small cell also mixes the valleys, so the conduction edge can lie 0.3 eV above the cell's lowest level, and is then uncertain by about 0.1. The line-up is the mean over two cuts of the alloy's cell, of which the first is shown.", "definition": "A barrier is the step in energy that a carrier meets in passing from the first layer into the second, as the mean of the superlattice's two interfaces. For electrons it is the second layer's conduction edge less the first's, and for holes the first layer's valence edge less the second's.", "barriers_eV": {"HSE06": {"electrons": -0.22, "holes": -0.086}, "HSE06 with spin–orbit coupling": {"electrons": -0.22, "holes": -0.089}}, "alignment_as_calculated": "of type I, with both carriers in the second layer, though its smaller barrier is near enough to zero for the method's error to change the type", "fields_along_0001_in_the_superlattices_layers_MV_per_cm": [1.0, -0.7], "first_layer": {"material": "Al0.375Ga0.625N", "cell": "one special quasirandom structure of 32 atoms", "unstrained_a_by_Vegards_law_A": 3.152, "mean_strain_in_plane_percent": 0.95, "strain_along_growth_axis_percent": -0.32, "mean_tensile_stress_in_plane_GPa": 4.6, "mean_bond_lengths_A": {"Al–N": 1.905, "Ga–N": 1.954}, "band_gap_eV": {"HSE06": 3.881, "HSE06 with spin–orbit coupling": 3.881}, "HSE06_valleys_above_conduction_edge_eV": {"Γ": [0.0], "U": [1.75, 1.75, 1.75], "K": [2.44], "M": [2.48, 2.48, 2.48]}, "r2SCAN_splitting_of_top_two_valence_bands_by_strain_and_the_cells_low_symmetry_eV": 0.099, "structure_before_relaxing": {"cell_A": [[6.364, 0.0, 0.0], [-3.182, 5.511, 0.0], [0.0, 0.0, 10.146]], "symbols": ["Al", "N", "Ga", "N", "Ga", "N", "Al", "N", "Ga", "N", "Al", "N", "Ga", "N", "Ga", "N", "Ga", "N", "Ga", "N", "Ga", "N", "Al", "N", "Ga", "N", "Ga", "N", "Al", "N", "Al", "N"], "positions_A": [[0.0, 1.837, 1.268], [0.0, 1.837, 3.171], [1.591, 0.919, 3.805], [1.591, 0.919, 0.634], [0.0, 1.837, 6.341], [0.0, 1.837, 8.244], [1.591, 0.919, 8.878], [1.591, 0.919, 5.707], [-1.591, 4.593, 1.268], [-1.591, 4.593, 3.171], [0.0, 3.674, 3.805], [0.0, 3.674, 0.634], [-1.591, 4.593, 6.341], [-1.591, 4.593, 8.244], [0.0, 3.674, 8.878], [0.0, 3.674, 5.707], [3.182, 1.837, 1.268], [3.182, 1.837, 3.171], [4.773, 0.919, 3.805], [4.773, 0.919, 0.634], [3.182, 1.837, 6.341], [3.182, 1.837, 8.244], [4.773, 0.919, 8.878], [4.773, 0.919, 5.707], [1.591, 4.593, 1.268], [1.591, 4.593, 3.171], [3.182, 3.674, 3.805], [3.182, 3.674, 0.634], [1.591, 4.593, 6.341], [1.591, 4.593, 8.244], [3.182, 3.674, 8.878], [3.182, 3.674, 5.707]]}, "structure_after_relaxing": {"cell_A": [[6.364, 0.0, 0.0], [-3.182, 5.511, 0.0], [0.0, 0.0, 10.171]], "symbols": ["Al", "N", "Ga", "N", "Ga", "N", "Al", "N", "Ga", "N", "Al", "N", "Ga", "N", "Ga", "N", "Ga", "N", "Ga", "N", "Ga", "N", "Al", "N", "Ga", "N", "Ga", "N", "Al", "N", "Al", "N"], "positions_A": [[-0.002, 1.834, 1.246], [-0.004, 1.877, 3.152], [1.586, 0.923, 3.79], [1.552, 0.937, 0.621], [-0.001, 1.841, 6.356], [0.001, 1.798, 8.308], [1.588, 0.919, 8.894], [1.592, 0.921, 5.737], [-1.595, 4.593, 1.25], [-1.559, 4.571, 3.209], [0.002, 3.669, 3.798], [0.002, 3.635, 0.662], [-1.585, 4.591, 6.354], [-1.621, 4.614, 8.312], [0.005, 3.674, 8.888], [0.036, 3.692, 5.708], [3.184, 1.838, 1.224], [3.185, 1.839, 3.176], [4.777, 0.92, 3.801], [4.812, 0.934, 0.611], [3.184, 1.835, 6.376], [3.182, 1.834, 8.344], [4.777, 0.913, 8.883], [4.772, 0.88, 5.758], [1.593, 4.595, 1.251], [1.557, 4.574, 3.203], [3.179, 3.675, 3.812], [3.179, 3.68, 0.59], [1.587, 4.592, 6.354], [1.622, 4.614, 8.257], [3.177, 3.679, 8.87], [3.148, 3.691, 5.768]]}}, "second_layer": {"material": "Al0.1875Ga0.8125N", "cell": "one special quasirandom structure of 32 atoms", "unstrained_a_by_Vegards_law_A": 3.167, "mean_strain_in_plane_percent": 0.47, "strain_along_growth_axis_percent": -0.15, "mean_tensile_stress_in_plane_GPa": 2.3, "mean_bond_lengths_A": {"Al–N": 1.901, "Ga–N": 1.951}, "band_gap_eV": {"HSE06": 3.575, "HSE06 with spin–orbit coupling": 3.572}, "HSE06_valleys_above_conduction_edge_eV": {"Γ": [0.0], "U": [1.95, 1.97, 1.95], "K": [2.77], "M": [2.78, 2.81, 2.78]}, "r2SCAN_splitting_of_top_two_valence_bands_by_strain_and_the_cells_low_symmetry_eV": 0.005, "structure_before_relaxing": {"cell_A": [[6.364, 0.0, 0.0], [-3.182, 5.511, 0.0], [0.0, 0.0, 10.255]], "symbols": ["Al", "N", "Ga", "N", "Ga", "N", "Ga", "N", "Ga", "N", "Ga", "N", "Ga", "N", "Ga", "N", "Al", "N", "Ga", "N", "Ga", "N", "Ga", "N", "Ga", "N", "Al", "N", "Ga", "N", "Ga", "N"], "positions_A": [[0.0, 1.837, 1.282], [0.0, 1.837, 3.205], [1.591, 0.919, 3.846], [1.591, 0.919, 0.641], [0.0, 1.837, 6.409], [0.0, 1.837, 8.332], [1.591, 0.919, 8.973], [1.591, 0.919, 5.768], [-1.591, 4.593, 1.282], [-1.591, 4.593, 3.205], [0.0, 3.674, 3.846], [0.0, 3.674, 0.641], [-1.591, 4.593, 6.409], [-1.591, 4.593, 8.332], [0.0, 3.674, 8.973], [0.0, 3.674, 5.768], [3.182, 1.837, 1.282], [3.182, 1.837, 3.205], [4.773, 0.919, 3.846], [4.773, 0.919, 0.641], [3.182, 1.837, 6.409], [3.182, 1.837, 8.332], [4.773, 0.919, 8.973], [4.773, 0.919, 5.768], [1.591, 4.593, 1.282], [1.591, 4.593, 3.205], [3.182, 3.674, 3.846], [3.182, 3.674, 0.641], [1.591, 4.593, 6.409], [1.591, 4.593, 8.332], [3.182, 3.674, 8.973], [3.182, 3.674, 5.768]]}, "structure_after_relaxing": {"cell_A": [[6.364, 0.0, 0.0], [-3.182, 5.511, 0.0], [0.0, 0.0, 10.269]], "symbols": ["Al", "N", "Ga", "N", "Ga", "N", "Ga", "N", "Ga", "N", "Ga", "N", "Ga", "N", "Ga", "N", "Al", "N", "Ga", "N", "Ga", "N", "Ga", "N", "Ga", "N", "Al", "N", "Ga", "N", "Ga", "N"], "positions_A": [[-0.0, 1.835, 1.272], [-0.0, 1.837, 3.161], [1.592, 0.925, 3.822], [1.594, 0.958, 0.695], [0.0, 1.835, 6.41], [-0.0, 1.834, 8.36], [1.593, 0.921, 8.998], [1.591, 0.921, 5.773], [-1.593, 4.591, 1.283], [-1.626, 4.573, 3.236], [-0.0, 3.668, 3.833], [0.0, 3.636, 0.672], [-1.598, 4.591, 6.399], [-1.593, 4.596, 8.357], [-0.0, 3.674, 8.986], [0.0, 3.672, 5.783], [3.182, 1.838, 1.283], [3.182, 1.879, 3.182], [4.772, 0.925, 3.822], [4.77, 0.958, 0.695], [3.182, 1.842, 6.401], [3.182, 1.837, 8.351], [4.771, 0.921, 8.998], [4.773, 0.921, 5.773], [1.593, 4.591, 1.283], [1.626, 4.573, 3.236], [3.182, 3.668, 3.828], [3.182, 3.633, 0.667], [1.598, 4.591, 6.399], [1.593, 4.596, 8.357], [3.182, 3.672, 8.988], [3.182, 3.671, 5.726]]}}, "superlattice_before_relaxing": {"cell_A": [[6.364, 0.0, 0.0], [-3.182, 5.511, 0.0], [0.0, 0.0, 30.66]], "symbols": ["Al", "N", "Ga", "N", "Ga", "N", "Al", "N", "Ga", "N", "Al", "N", "Ga", "N", "Ga", "N", "Ga", "N", "Ga", "N", "Ga", "N", "Al", "N", "Ga", "N", "Ga", "N", "Al", "N", "Al", "N", "Al", "N", "Ga", "N", "Ga", "N", "Al", "N", "Ga", "N", "Ga", "N", "Ga", "N", "Ga", "N", "Al", "N", "Ga", "N", "Ga", "N", "Ga", "N", "Ga", "N", "Ga", "N", "Ga", "N", "Ga", "N", "Al", "N", "Ga", "N", "Ga", "N", "Ga", "N", "Ga", "N", "Al", "N", "Ga", "N", "Ga", "N", "Al", "N", "Ga", "N", "Ga", "N", "Ga", "N", "Al", "N", "Ga", "N", "Ga", "N", "Al", "N"], "positions_A": [[-0.002, 1.834, 1.246], [-0.004, 1.877, 3.152], [1.586, 0.923, 3.79], [1.552, 0.937, 0.621], [-0.001, 1.841, 6.356], [0.001, 1.798, 8.308], [1.588, 0.919, 8.894], [1.592, 0.921, 5.737], [-1.595, 4.593, 1.25], [-1.559, 4.571, 3.209], [0.002, 3.669, 3.798], [0.002, 3.635, 0.662], [-1.585, 4.591, 6.354], [-1.621, 4.614, 8.312], [0.005, 3.674, 8.888], [0.036, 3.692, 5.708], [3.184, 1.838, 1.224], [3.185, 1.839, 3.176], [4.777, 0.92, 3.801], [4.812, 0.934, 0.611], [3.184, 1.835, 6.376], [3.182, 1.834, 8.344], [4.777, 0.913, 8.883], [4.772, 0.88, 5.758], [1.593, 4.595, 1.251], [1.557, 4.574, 3.203], [3.179, 3.675, 3.812], [3.179, 3.68, 0.59], [1.587, 4.592, 6.354], [1.622, 4.614, 8.257], [3.177, 3.679, 8.87], [3.148, 3.691, 5.768], [-0.002, 1.834, 11.417], [-0.004, 1.877, 13.323], [1.586, 0.923, 13.961], [1.552, 0.937, 10.792], [-1.595, 4.593, 11.421], [-1.559, 4.571, 13.38], [0.002, 3.669, 13.969], [0.002, 3.635, 10.833], [3.184, 1.838, 11.395], [3.185, 1.839, 13.347], [4.777, 0.92, 13.972], [4.812, 0.934, 10.782], [1.593, 4.595, 11.422], [1.557, 4.574, 13.374], [3.179, 3.675, 13.983], [3.179, 3.68, 10.761], [-0.0, 1.835, 16.528], [-0.0, 1.837, 18.418], [1.592, 0.925, 19.078], [1.594, 0.958, 15.951], [0.0, 1.835, 21.667], [-0.0, 1.834, 23.617], [1.593, 0.921, 24.254], [1.591, 0.921, 21.03], [-1.593, 4.591, 16.54], [-1.626, 4.573, 18.493], [-0.0, 3.668, 19.089], [0.0, 3.636, 15.929], [-1.598, 4.591, 21.656], [-1.593, 4.596, 23.613], [-0.0, 3.674, 24.242], [-0.0, 3.672, 21.04], [3.182, 1.838, 16.539], [3.182, 1.879, 18.438], [4.772, 0.925, 19.078], [4.77, 0.958, 15.951], [3.182, 1.842, 21.657], [3.182, 1.837, 23.607], [4.771, 0.921, 24.254], [4.773, 0.921, 21.03], [1.593, 4.591, 16.54], [1.626, 4.573, 18.493], [3.182, 3.668, 19.084], [3.182, 3.633, 15.924], [1.598, 4.591, 21.656], [1.593, 4.596, 23.613], [3.182, 3.672, 24.245], [3.182, 3.671, 20.983], [-0.0, 1.835, 26.797], [-0.0, 1.837, 28.686], [1.592, 0.925, 29.347], [1.594, 0.958, 26.22], [-1.593, 4.591, 26.809], [-1.626, 4.573, 28.761], [-0.0, 3.668, 29.358], [0.0, 3.636, 26.197], [3.182, 1.838, 26.808], [3.182, 1.879, 28.707], [4.772, 0.925, 29.347], [4.77, 0.958, 26.22], [1.593, 4.591, 26.809], [1.626, 4.573, 28.761], [3.182, 3.668, 29.353], [3.182, 3.633, 26.193]]}, "superlattice_after_relaxing": {"cell_A": [[6.364, 0.0, 0.0], [-3.182, 5.511, 0.0], [0.0, 0.0, 30.66]], "symbols": ["Al", "N", "Ga", "N", "Ga", "N", "Al", "N", "Ga", "N", "Al", "N", "Ga", "N", "Ga", "N", "Ga", "N", "Ga", "N", "Ga", "N", "Al", "N", "Ga", "N", "Ga", "N", "Al", "N", "Al", "N", "Al", "N", "Ga", "N", "Ga", "N", "Al", "N", "Ga", "N", "Ga", "N", "Ga", "N", "Ga", "N", "Al", "N", "Ga", "N", "Ga", "N", "Ga", "N", "Ga", "N", "Ga", "N", "Ga", "N", "Ga", "N", "Al", "N", "Ga", "N", "Ga", "N", "Ga", "N", "Ga", "N", "Al", "N", "Ga", "N", "Ga", "N", "Al", "N", "Ga", "N", "Ga", "N", "Ga", "N", "Al", "N", "Ga", "N", "Ga", "N", "Al", "N"], "positions_A": [[-0.001, 1.84, 1.262], [-0.002, 1.88, 3.163], [1.586, 0.921, 3.796], [1.553, 0.939, 0.653], [0.0, 1.842, 6.364], [0.001, 1.8, 8.314], [1.588, 0.922, 8.9], [1.593, 0.921, 5.743], [-1.593, 4.585, 1.248], [-1.558, 4.569, 3.21], [0.003, 3.67, 3.806], [-0.0, 3.628, 0.646], [-1.584, 4.592, 6.365], [-1.621, 4.616, 8.321], [0.006, 3.676, 8.897], [0.037, 3.694, 5.715], [3.184, 1.842, 1.242], [3.185, 1.842, 3.189], [4.778, 0.918, 3.807], [4.812, 0.94, 0.648], [3.184, 1.836, 6.382], [3.182, 1.836, 8.348], [4.777, 0.915, 8.89], [4.774, 0.88, 5.764], [1.594, 4.587, 1.243], [1.558, 4.571, 3.2], [3.179, 3.677, 3.821], [3.183, 3.672, 0.577], [1.587, 4.593, 6.363], [1.622, 4.616, 8.264], [3.177, 3.681, 8.881], [3.148, 3.693, 5.776], [-0.001, 1.835, 11.423], [-0.001, 1.876, 13.326], [1.585, 0.927, 13.986], [1.551, 0.94, 10.794], [-1.595, 4.599, 11.429], [-1.558, 4.579, 13.388], [-0.001, 3.667, 13.971], [0.002, 3.638, 10.843], [3.182, 1.838, 11.402], [3.182, 1.836, 13.35], [4.777, 0.927, 13.988], [4.812, 0.937, 10.787], [1.593, 4.6, 11.434], [1.557, 4.579, 13.391], [3.182, 3.673, 13.985], [3.178, 3.683, 10.771], [-0.001, 1.841, 16.516], [-0.001, 1.841, 18.407], [1.59, 0.924, 19.064], [1.591, 0.959, 15.95], [-0.0, 1.833, 21.658], [-0.0, 1.833, 23.611], [1.594, 0.92, 24.248], [1.59, 0.92, 21.019], [-1.587, 4.587, 16.525], [-1.623, 4.571, 18.481], [-0.001, 3.668, 19.084], [-0.001, 3.63, 15.872], [-1.599, 4.591, 21.646], [-1.594, 4.594, 23.608], [-0.0, 3.674, 24.236], [-0.0, 3.671, 21.035], [3.181, 1.837, 16.534], [3.181, 1.878, 18.431], [4.772, 0.924, 19.063], [4.771, 0.959, 15.951], [3.182, 1.842, 21.645], [3.182, 1.837, 23.6], [4.77, 0.92, 24.248], [4.773, 0.92, 21.019], [1.585, 4.587, 16.526], [1.622, 4.571, 18.481], [3.181, 3.667, 19.07], [3.181, 3.631, 15.93], [1.598, 4.591, 21.646], [1.594, 4.594, 23.608], [3.182, 3.671, 24.242], [3.182, 3.671, 20.971], [0.0, 1.833, 26.786], [0.001, 1.834, 28.674], [1.587, 0.924, 29.35], [1.595, 0.957, 26.215], [-1.592, 4.592, 26.807], [-1.624, 4.573, 28.762], [-0.0, 3.661, 29.352], [-0.0, 3.636, 26.194], [3.182, 1.835, 26.806], [3.182, 1.874, 28.708], [4.777, 0.925, 29.347], [4.769, 0.957, 26.215], [1.592, 4.591, 26.807], [1.624, 4.572, 28.762], [3.182, 3.667, 29.343], [3.182, 3.631, 26.194]]}, "run_times": ["r²SCAN+rVV10 relaxation of a strained layer in VASP, 2 runs (32 atoms): 1,183 to 2,095 s each on 16 vCPUs (AMD EPYC, Intel Xeon).", "r²SCAN and HSE06 levels of a strained layer in VASP, 2 runs (32 atoms): 1,514 to 1,889 s each on 16 vCPUs (AMD EPYC, Intel Xeon).", "r²SCAN levels of a strained layer, without and with spin–orbit coupling, in VASP, 2 runs (32 atoms): 858 to 968 s each on 16 vCPUs (AMD EPYC, Intel Xeon).", "r²SCAN relaxation of the superlattice in VASP, 2 runs (96 atoms): 1,033 to 1,319 s each on 60 vCPUs (Intel Xeon)."]}